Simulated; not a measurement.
{"formula": "BaSr2Ca9", "space_group": "P4/mmm", "property": "electric field gradients and quadrupole couplings", "method": {"name": "r²SCAN", "program": "dft", "known_error": "In our tests on 74 crystals, none a known magnet or with a U, 83 quadrupole couplings lay typically 10% from the measured ones, but small ones can be far off, and in four salts with nearly degenerate d orbitals Fe's Mössbauer splittings were mostly 1.6 to 3 times too large."}, "notes": ["The gradients are those of the magnetic state, whose order, uneven filling of the orbitals or slight distortion can give a site a gradient or an asymmetry that the structure's symmetry forbids."], "caution": "Some of these results are doubtful; see the notes after them.", "structure": {"cell": {"a": 5.723, "c": 17.263}, "sites": [["Ba", "1a", 0, 0, 0], ["Sr", "2g", 0, 0, 0.3355], ["Ca", "1c", 0.5, 0.5, 0], ["Ca", "2e", 0, 0.5, 0.5], ["Ca", "2h", 0.5, 0.5, 0.3358], ["Ca", "4i", 0, 0.5, 0.1711]], "relaxed_in": "r²SCAN", "starting_structure": "a calculated one from the Alexandria database"}, "values": {"sites": null}, "ground_state": {"method": "r²SCAN", "program": "dft", "energy_above_hull_meV_per_atom": 28, "magnetic_order": "ferromagnetic", "kind_of_order_is_decided_in_this_method": false}, "notes_on_the_results": {"notes": ["The gradients are for atoms at rest. Vzz is the tensor's principal value of largest size, in 10²¹ V/m², and η its asymmetry. C_Q is the size of eQVzz/h, for ¹³⁷Ba, which has spin 3/2 and Q = +236 mb (Stone, IAEA, INDC(NDS)-0833, 2021). A site's number counts its element's sites in the structure's order. None is given as a value, since a gradient at Ba didn't settle.", "The gradient at Ba didn't settle, since its Vzz of about +0.45 changes by 0.14 on a coarser mesh of k-points.", "Vzz at other sites: Sr −0.14, Ca1 −0.98, Ca2 −0.26, Ca3 −0.07, Ca4 −0.31. Vzz at Ca3 is unsure, since it changes much with the k-points.", "At another element's site that isn't called unsure, a coarser mesh of k-points may change the gradient by up to a quarter, or by 0.04 × 10²¹ V/m² where it is small.", "The remaining notes are on the crystal's structure and ground state.", "DFT often gives a metal weak moments that the real one lacks, so this one's may not be real."]}, "run_times": {"this_property": ["r²SCAN single point with electric field gradients, 2 runs (12 atoms, spin-polarised): 43 s (144 k-points) and 66 s (324 k-points) on 16 vCPUs (AMD EPYC)."]}}